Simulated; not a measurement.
{"formula": "Pd6InBi", "space_group": "P4/mmm", "property": "optical response and colour of a metal", "method": {"name": "r²SCAN", "program": "dft", "known_error": "In our tests on 21 metals, its reflectance near 633 nm missed the measured one by 4 percentage points in the median, but by 19 to 28 in copper, TiN and AuAl₂, and in an earlier test by 38 in VN."}, "notes": ["The spectrum is that of independent particles, without local fields or spin–orbit coupling. The free electrons' damping isn't calculated, but taken as 0.1 eV. The transitions between bands are smeared by 0.1 eV, and their lifetimes, which would smooth peaks and dips, are left out.", "A reflectance is a flat surface's at normal incidence, and the colour is that of its mirror reflection in daylight. They and ε are means over polarisations. The film is free-standing and has that mean ε, and the sunlight is AM1.5G. The sphere is far smaller than the wavelength, and a value for a range is a mean over photon energy.", "The lowest plasmon is taken as the first energy at which ε₁ rises through zero with an ε₂ under 2, or under 5 if that zero is sharp."], "structure": {"cell": {"a": 4.043, "c": 8.1}, "sites": [["Pd", "1a", 0, 0, 0], ["Pd", "1b", 0, 0, 0.5], ["Pd", "4i", 0, 0.5, 0.2443], ["In", "1c", 0.5, 0.5, 0], ["Bi", "1d", 0.5, 0.5, 0.5]], "relaxed_in": "r²SCAN", "starting_structure": "a calculated one from the Alexandria database"}, "values": {"unscreened_plasma_energy_of_free_electrons_eV": 2.55, "least_unscreened_plasma_energy_over_polarisations_eV": 2.47, "polarisation_of_plasmon_and_onset": "none, as they are those of the mean ε", "lowest_plasmon_eV": null, "interband_onset_eV": null, "reflectance_percent": {"450 nm": 65, "550 nm": 66, "633 nm": 66, "650 nm": 65}, "permittivity_at_633_nm": {"ε1": -6.5, "ε2": 37}, "interband_ε2": {"0.5 eV": 41, "0.75 eV": 41, "1 eV": 52, "1.25 eV": 56, "1.5 eV": 43, "2 eV": 36, "3 eV": 12, "5 eV": 5.5}, "plasmonic_quality_−ε1/ε2_at_633_nm": 0.18, "colour_CIELAB": {"L*": 85, "a*": 0, "b*": 2, "C*": 2}, "sunlight_absorbed_by_an_opaque_piece_percent": 36, "daylight_through_a_10_nm_film_percent": 14, "width_of_hyperbolic_range_eV": 0.0, "absorption_of_a_small_sphere_in_water_um2_per_um3": {"400 to 700 nm": 12, "700 to 1350 nm": 2.9}, "mean_interband_ε2_from_800_to_2500_nm": 47}, "ground_state": {"method": "r²SCAN", "program": "dft", "energy_above_hull_meV_per_atom": 0, "magnetic_order": "none"}, "notes_on_the_results": {"notes": ["The free electrons' plasma energy is 2.55 eV (2.6 across c and 2.5 along c). The mean ε₁ first rises through zero at 0.30 eV, but with an ε₂ of 61 that is too damped to count as a plasmon. The mean ε has no plasmon up to 24 eV.", "Up to 8 eV, the mean ε₂ of the transitions between bands has a local peak of 58 at 1.2 eV. It is already over 1 at 0.3 eV, the lowest energy that is looked at, so no onset is given.", "The absorption of a small sphere of it in water has no strong, clear peak between 0.5 and 5 eV, but rises to 84 μm² per μm³ by 5 eV. The sphere's plasmon needs ε₁ near −3.5 and a small ε₂.", "From 1.63 eV to 1.93 eV, ε₁ is negative for one polarisation and positive for another. But to count as hyperbolic it has to be larger in size than ε₂ in both, and no such range is 0.05 eV wide. Within that stretch it comes nearest at 1.84 eV, where ε is −5.3 + 38i across c and 4.3 + 37i along c."]}, "run_times": {"this_property": ["r²SCAN single point with independent-particle optics (8 atoms, 432 k-points, 139 bands, k·p interpolation between the k-points): 1.9 min on 4 vCPUs (AMD EPYC)."]}}